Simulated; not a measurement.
{"formula": "Y2C3", "space_group": "I-43d", "property": "dilute substitutional solute", "of": {"solute": "As"}, "method": {"name": "r²SCAN supercell, relaxed in a fixed cell and corrected for its strain", "program": "dft", "known_error": "In pure non-magnetic metals, plain r²SCAN missed 22 measured heats of solution by 0.13 eV on average and up to 0.5, 32 changes of volume by 0.6 Å³ and up to 3.8, with transition metals' the worst, and 18 bindings with a vacancy by 0.07 eV and up to 0.2, and all three heats at saturation were 0.3 to 0.7 eV too high; no compound was checked."}, "notes": ["One atom of As took the place of one of C or Y in a supercell of 80 atoms that repeats every 11.7 Å, and the atoms were relaxed in the fixed cell. Each of two unlike sites was calculated.", "Only the kinds of vacancy beside the solute were calculated, and the host's commonest may be another."], "caution": "Some of these results are doubtful; see the notes after them.", "values": {"replaces": "C", "heat_of_solution_from_its_element_eV": 0.32, "chemical_potential_of_the_replaced_atom_for_that_heat_from_its_element_eV": -0.32, "heat_of_solution_at_saturation_eV": 3.27, "change_of_volume_Å3_per_solute_atom": 12.2, "strongest_binding_with_a_neighbouring_vacancy_eV": 3.61, "that_vacancy_is_of": "C"}, "structure": {"cell": {"a": 8.243}, "sites": [["Y", "16c", 0.0501, 0.0501, 0.0501], ["C", "24d", 0.2944, 0, 0.25]], "relaxed_in": "r²SCAN", "starting_structure": "a calculated one from the Materials Project"}, "ground_state": {"method": "r²SCAN", "program": "dft", "energy_above_hull_meV_per_atom": 70, "magnetic_order": "none"}, "notes_on_the_results": {"notes": ["Its heat of solution on C is 0.32 eV, counted from black As (space group Cmce, not its usual form). By these energies the host lies above a mixture of other phases, and so can't grow in equilibrium. The conditions that those would set stand in for its growth, with a chemical potential, counted from the element at 0 K, of −0.32 eV for C. The heat would be 2.98 eV on Y. At saturation the heat on C is 3.27 eV, with chemical potentials, counted from the elements at 0 K, of −2.95 eV for As and −0.32 eV for C, in equilibrium with solid Y₃C₄ from the Materials Project, solid Y₄C₇ from the Materials Project and solid YAs from the Materials Project. The higher the heat at saturation, the less dissolves. The host lies 70 meV per atom above its competing phases of other formulas, and is taken as level with them for the chemical potentials, which is a convention: setting them by the host and some of those phases could move a heat by many times that much.", "With the As on C, relaxing moves the nearest atom, C, by 0.52 Å outwards. The As ends 0.20 Å off the site, and as nearest neighbours has 1 C at 1.86 Å. By the cell's stress and the host's bulk modulus, each atom of As would swell the crystal by 12.2 Å³, or 87% of a mean atom's volume. For the fixed cell's strain, 0.04 eV has been taken off its energy there. For a large misfit, larger cells changed the heats by up to 0.2 eV in our three tests, and may change them by more. The solute is set against the supercell relaxed without it, which lies 0.19 eV under the undistorted crystal. This state has no moments, and no run started with one on the solute.", "On Y the As would change the volume by +5.5 Å³, ends 0.93 Å off the site, and has 1 C at 1.98 Å.", "Its binding energy with a vacancy of C at 1.33 Å is 3.61 eV, so they attract. There the As, which is on C, moves 0.66 Å towards the empty site, which is 50% of the way. That is counted from the solute and the vacancy in cells of their own, with every cell corrected for its strain. Each cell is also set against the host as that relaxes once the cell's defects are undone. Against the undistorted host, the binding of 3.61 eV would be 3.42 eV.", "A vacancy of C at 1.33 Å gains 3.61 eV beside the As, and alone takes only 0.36 eV in the growth for which the heat of solution is given. So by these energies the As would make its own vacancy, and dissolve more cheaply than the heat of solution says, which is for the lone atom.", "No site between the atoms was calculated. Each cell was relaxed again after the As, or a lone vacancy's neighbour, had been pushed 0.3 Å off its place, so that no symmetry could hold it. That lowered the cell's energy by 0.24 eV for the lone As on C and 0.26 eV for the lone As on Y, and the results above are for those forms. A lower form may still have been missed. Zero-point motion and the entropy of vibrations are left out."]}, "run_times": {"this_property": ["Choice of a supercell: 3 s on 16 vCPUs (AMD EPYC).", "r²SCAN single point (20 atoms, 500 k-points): 27 s on 4 vCPUs (AMD EPYC).", "r²SCAN single point, 2 runs (5×5×5 k-mesh): 2.4 min (79 atoms) and 2.8 min (80 atoms) on 16 vCPUs (AMD EPYC).", "r²SCAN single point, 2 runs (20 atoms, 500 k-points): 39 to 48 s each on 4 vCPUs (Intel Xeon).", "r²SCAN single point, 10 runs (5×5×5 k-mesh): from 80 s to 3.5 min (both of those: 80 atoms) on 16 vCPUs (AMD EPYC), summing to 24 min.", "r²SCAN relaxation in a fixed cell, 12 runs (16 k-points): from 33 s (80 atoms, 7 steps) to 2.5 min (80 atoms, 16 steps) on 16 vCPUs (AMD EPYC), summing to 15 min.", "r²SCAN relaxation in a fixed cell, 2 runs (16 k-points): 58 s (80 atoms, 6 steps) and 96 s (79 atoms, 11 steps) on 16 vCPUs (AMD EPYC).", "Together these used 13 vCPU-hours.", "Its runs, timed or not, include those on the perfect crystal, but not any shared ones behind its elements' energies and its competing phases."]}}